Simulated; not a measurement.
{"formula": "Rh2GeSi", "space_group": "P2_1/m", "property": "electric field gradients and quadrupole couplings", "method": {"name": "r²SCAN", "program": "dft", "known_error": "In our tests on 74 crystals, 83 quadrupole couplings of various elements lay typically 10% from the measured ones, and within 25% four times in five, though small ones can be far off."}, "notes": ["The gradients are for atoms at rest. Vzz is the tensor's principal value of largest size. A coupling is the size of eQVzz/h, for the isotope's tabulated quadrupole moment Q (Stone, IAEA, INDC(NDS)-0833, 2021). A site's number counts its element's sites in the structure's order."], "caution": "Some of these results are doubtful; see the notes after them.", "structure": {"cell": {"a": 5.598, "b": 3.181, "c": 6.45, "beta": 90.29}, "sites": [["Rh", "2e", 0.0011, 0.25, 0.2142], ["Rh", "2e", 0.5043, 0.25, 0.3068], ["Ge", "2e", 0.6897, 0.25, 0.9402], ["Si", "2e", 0.1869, 0.25, 0.5593]], "relaxed_in": "r²SCAN", "starting_structure": "a calculated one from the Open Quantum Materials Database"}, "values": {"sites": {"Rh1": {"Vzz_1e21_V_per_m2": 6.16, "asymmetry": 0.23}, "Rh2": {"Vzz_1e21_V_per_m2": 6.02, "asymmetry": 0.56}, "Ge": {"Vzz_1e21_V_per_m2": -8.65, "asymmetry": 0.5, "Vzz_axis": "at 16° to its shortest bond (to Rh)", "isotope": "73Ge", "quadrupole_coupling_size_MHz": 41.0, "highest_NQR_line_MHz": 6.69}, "Si": {"Vzz_1e21_V_per_m2": -3.3, "asymmetry": 0.39}}}, "ground_state": {"method": "r²SCAN", "program": "dft", "energy_above_hull_meV_per_atom": 6, "magnetic_order": "none"}, "notes_on_the_results": {"notes": ["By Löwdin's projections, Ge's p orbital along the axis of Vzz holds 1.00 electrons, and the two across it 0.86 each on average. These counts move charge from anions to cations, so they compare only between sites with like neighbours, and to about 0.03 electron. In our tests an imbalance of under 0.2 electron followed the gradient poorly.", "At Rh1, Rh2 and Si, a coarser mesh of k-points may change the gradient by up to a quarter, or by 0.04 × 10²¹ V/m² where it is small.", "The remaining notes are on the crystal's structure and ground state.", "The crystal lies 6 meV per atom above another structure of this formula, one from OQMD in space group P2_1/c."]}, "run_times": {"this_property": ["r²SCAN single point with electric field gradients, 2 runs (8 atoms): 19 s (1,568 k-points) and 33 s (3,240 k-points) on 16 vCPUs (AMD EPYC).", "r²SCAN single point (8 atoms, 756 k-points): 12 s on 16 vCPUs (AMD EPYC).", "Together these used 17 vCPU-minutes."]}}